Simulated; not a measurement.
{"formula": "Tl3SCl", "space_group": "C2/m", "property": "refractive index and optical absorption", "method": {"name": "r²SCAN+rVV10 by independent particles, moved to HSE06's gap, without excitons, local fields, phonons or spin–orbit coupling", "program": "dft", "known_error": "In our tests on 54 crystals with direct gaps over 1.2 eV, it missed the refractive index measured below the gap by 3% on average, while Abbe numbers were about a quarter too high, and absorption near the edge was often only half the measured."}, "notes": ["Local fields would lower the index and the absorption most for light polarised perpendicular to its layers. In our tests on four layered semiconductors, that index less the one within the layers was 0.2 to 0.6 too high, so a large birefringence may be half the real one, and a small one many times too small or of the wrong sign. If p, d or f levels of Tl form a band edge, spin–orbit coupling mixes them, which can shrink the spread between polarisations.", "In our tests on five halides of Tl or Pb, HSE06's gap with the coupling was 0.4 to 1.0 eV narrower than the measured one.", "Coordinates of k are in the reciprocal axes of the conventional cell."], "caution": "Some of these results are doubtful; see the notes after them.", "values": {"refractive_index_at_long_wavelengths": 2.9, "electronic_permittivity": 8.43, "refractive_index_at_589_nm": 3.46, "refractive_index_at_589_nm_by_polarisation": {"at 21° from c": 3.25, "along b": 3.41, "at 13° from a": 3.73}, "birefringence_at_long_wavelengths": 0.282, "birefringence_at_589_nm": 0.484, "abbe_number": null, "onset_of_direct_absorption_at_1_per_μm_eV": 1.57, "onset_above_band_gap_eV": 0.98, "onset_of_direct_absorption_at_10_per_μm_eV": 2.03, "direct_absorption_at_589_nm_per_μm": 11, "efficiency_of_an_ideal_solar_cell_0.5_μm_thick_by_direct_absorption_percent": 7.3}, "structure": {"cell": {"a": 12.25, "b": 4.056, "c": 12.13, "beta": 98.39}, "sites": [["Tl", "4i", 0.0943, 0, 0.2121], ["Tl", "4i", 0.1245, 0, 0.6093], ["Tl", "4i", 0.3817, 0, 0.0728], ["S", "4i", 0.254, 0, 0.8508], ["Cl", "4i", 0.3707, 0, 0.58]], "relaxed_in": "r²SCAN+rVV10", "starting_structure": "a calculated one from the Alexandria database"}, "ground_state": {"method": "r²SCAN+rVV10", "program": "dft", "energy_above_hull_meV_per_atom": 60, "magnetic_order": "none"}, "notes_on_the_results": {"notes": ["Every transition is moved up by 0.22 eV, which makes the least direct gap 1.50 eV, as in HSE06. The band gap in HSE06 is 0.59 eV, and without phonons nothing is absorbed between the two.", "The transition across r²SCAN+rVV10's least direct gap, at a point near k = (0.16, 0, 0.46), is allowed: its Kane energy 2|p|²/m is 1.28 eV, as a mean over polarisations.", "Some polarisation reaches 1 per μm at 1.51 eV, and at 1.88 eV all of them do, a spread of 0.37 eV. The first polarisation lies perpendicular to the bc plane and the last along c, 90° apart.", "Up to 8 eV, the mean ε₂, smoothed by 0.1 eV, has a peak of 11 at 4.0 eV.", "Light of 589 nm lies above the direct gap, so the index there is the real part of a complex one, which we haven't tested and which can change fast with the wavelength. The mean index doesn't rise from 656 nm to 486, where it is 3.59 and 3.46, so it has no Abbe number.", "Sunlight (AM1.5G) offers 62.6 mA/cm² above the band gap of 0.59 eV, of which a film 500 nm thick on a mirror, with no reflection at its front, absorbs 26.4 by direct transitions. With only the radiative loss of a perfect absorber with that gap, a film's efficiency would be 7.3%. With so indirect a gap a real film also absorbs with a phonon's help, as silicon does, and could be far more efficient.", "Spin–orbit coupling, which is left out, narrows the least direct gap by 0.20 eV, and may move the onsets by as much. A solar cell's efficiency could be far from this one.", "The onsets share the error of HSE06's gap. In our tests on 27 semiconductors to which it gave under 1 eV, HSE06 missed the measured gap by 0.2 eV on average.", "The remaining notes are on the crystal's structure and ground state.", "In r²SCAN+rVV10, a gap as narrow as this crystal's is often half the real one, or less."]}, "run_times": {"this_property": ["HSE06 single point with band energies (10 atoms, 80 k-points, bands at 5 k-points): 35 s on 16 vCPUs (AMD EPYC).", "r²SCAN+rVV10 single point with independent-particle optics (10 atoms, 120 k-points, 60-point k-mesh for the optics, 105 bands, k·p interpolation between the k-points): 73 s on 4 vCPUs (Intel Xeon).", "r²SCAN+rVV10 single point with independent-particle optics (10 atoms, 120 k-points, 1 k-point for the optics, 17 empty bands): 49 s on 4 vCPUs (Intel Xeon).", "Together these used 17 vCPU-minutes."]}}